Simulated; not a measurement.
{"formula": "Sr4CaAu5", "space_group": "P4/mmm", "property": "electric field gradients and quadrupole couplings", "method": {"name": "r²SCAN", "program": "dft", "known_error": "These runs use's own PAW data, which differ from the ground state's."}, "notes": ["The gradients are for atoms at rest. Vzz is the tensor's principal value of largest size. A coupling is the size of eQVzz/h, for the isotope's tabulated quadrupole moment Q (Stone, IAEA, INDC(NDS)-0833, 2021). A site's number counts its element's sites in the structure's order.", "Spin–orbit coupling is left out, which can move the gradients at and beside Au. In our tests it moved some heavy elements' by next to nothing, and Bi's in Bi₂Se₃ by over half."], "caution": "Some of these results are doubtful; see the notes after them.", "values": {"sites": {"Sr1": {"Vzz_1e21_V_per_m2": -0.82, "asymmetry": 0.0, "isotope": "87Sr", "quadrupole_coupling_size_MHz": 6.08, "highest_NQR_line_MHz": 1.01}, "Sr2": {"Vzz_1e21_V_per_m2": -0.46, "asymmetry": 0.0, "isotope": "87Sr", "quadrupole_coupling_size_MHz": 3.37, "highest_NQR_line_MHz": 0.561}, "Ca": {"Vzz_1e21_V_per_m2": 1.85, "asymmetry": 0.0, "isotope": "43Ca", "quadrupole_coupling_size_MHz": 1.83, "highest_NQR_line_MHz": 0.392}, "Au1": {"Vzz_1e21_V_per_m2": -0.35, "asymmetry": 0.0, "Vzz_axis": "along c", "isotope": "197Au", "quadrupole_coupling_size_MHz": 4.57, "highest_NQR_line_MHz": 2.29}, "Au2": {"Vzz_1e21_V_per_m2": -3.56, "asymmetry": 0.0, "Vzz_axis": "along c (towards a neighbouring Au)", "isotope": "197Au", "quadrupole_coupling_size_MHz": 47.1, "highest_NQR_line_MHz": 23.6}, "Au3": {"Vzz_1e21_V_per_m2": 0.92, "asymmetry": 0.0, "Vzz_axis": "along c", "isotope": "197Au", "quadrupole_coupling_size_MHz": 12.1, "highest_NQR_line_MHz": 6.06}}}, "structure": {"cell": {"a": 3.777, "c": 18.746}, "sites": [["Sr", "2g", 0, 0, 0.1935], ["Sr", "2g", 0, 0, 0.3979], ["Ca", "1a", 0, 0, 0], ["Au", "1d", 0.5, 0.5, 0.5], ["Au", "2h", 0.5, 0.5, 0.0864], ["Au", "2h", 0.5, 0.5, 0.2961]], "relaxed_in": "r²SCAN", "starting_structure": "a calculated one from the Alexandria database"}, "ground_state": {"method": "r²SCAN", "program": "dft", "energy_above_hull_meV_per_atom": 57, "magnetic_order": "none"}, "notes_on_the_results": {"notes": ["At Au1, a coarser mesh of k-points changes the gradient by 10%.", "At Au2, a coarser mesh of k-points changes the gradient by 11%.", "At Au3, a coarser mesh of k-points changes the gradient by 8%.", "By Löwdin's projections in the DFT code, Au1's d orbitals hold 9.70 electrons, and dxy + dx²−y² − (dxz + dyz)/2 − dz² is 0.00, with z along the axis of Vzz; Au2's d orbitals hold 9.71 electrons, and dxy + dx²−y² − (dxz + dyz)/2 − dz² is 0.00, with z along the axis of Vzz; Au3's d orbitals hold 9.71 electrons, and dxy + dx²−y² − (dxz + dyz)/2 − dz² is 0.00, with z along the axis of Vzz. These counts move charge from anions to cations, so they compare only between sites with like neighbours, and to about 0.03 electron. A positive imbalance makes Vzz more positive, but uneven p orbitals, which aren't counted, often outweigh it.", "The gradient at Au1, Au2 and Au3 is less sure than the known error says. Those of linear gold(I) were 11 to 38% too small, and those of square-planar gold(III) up to 1.9 mm/s off, most of all where the measured one is near zero.", "At Sr1, Sr2 and Ca, a coarser mesh of k-points may change the gradient by up to a quarter, or by 0.04 × 10²¹ V/m² where it is small."]}, "run_times": {"this_property": ["r²SCAN single point with electric field gradients (10 atoms, 1,452 k-points): 5.0 min on 4 vCPUs (Intel Xeon).", "r²SCAN single point with electric field gradients on a coarser k-mesh as a check (10 atoms, 864 k-points): 74 s on 4 vCPUs (Intel Xeon).", "r²SCAN single point (10 atoms, 324 k-points): 53 s on 4 vCPUs (Intel Xeon).", "Together these used 28 vCPU-minutes."]}}